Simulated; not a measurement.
{"formula": "Bi3O3(AsO4)", "space_group": "R3m", "property": "Seebeck coefficient against doping and temperature", "of": {"carriers": "holes"}, "method": {"name": "Boltzmann equation at a constant relaxation time, on HSE06's bands with spin–orbit coupling, as our own script fitted them to its levels and r²SCAN's", "program": "The DFT code and BoltzTraP2 26.3.1", "known_error": "In our only tests with gaps over 1 eV in r²SCAN, on three oxides and TiCoSb, whose gaps reach 2.2 eV, it fell short of all 14 measured coefficients, typically by a third."}, "notes": ["BoltzTraP2 interpolated the bands from 330 k-points that symmetry leaves distinct, and misses further points near the edges by about 1 meV.", "Each mass is that of one parabolic band with as many holes and the same conductivity or Seebeck coefficient.", "The values without an axis are for grains of all orientations side by side.", "While one sign of carrier conducts, the coefficient depends on how the relaxation time changes with energy, and not on its length. The second set of values has scattering in proportion to the density of states, which in doped crystals missed measurements by more, nearly always falling short, and sometimes had the wrong sign.", "Doping only moves the Fermi level in the static crystal's bands, which is crude at 10²¹ per cm³. Phonon drag and polarons are left out, and whether the crystal can be so doped or so heated isn't calculated.", "The remaining notes are on the crystal's structure and ground state.", "With spin–orbit coupling a gap in r²SCAN is usually too narrow, so it needn't be nearer the real one than the gap without."], "caution": "Some of these results are doubtful; see the notes after them.", "values": {"net_doping_per_cm3": [1e+18, 1e+19, 1e+20, 1e+21], "seebeck_coefficient_microvolt_per_K": {"300 K": [709, 510, 313, 125], "600 K": [774, 575, 377, 181], "900 K": [806, 607, 409, 211]}, "seebeck_coefficient_with_scattering_by_density_of_states_microvolt_per_K": {"300 K": [673, 474, 279, 106], "600 K": [755, 557, 359, 170], "900 K": [796, 598, 400, 206]}, "seebeck_coefficient_by_axis_microvolt_per_K": {"a": {"300 K": [701, 503, 306, 117], "600 K": [764, 565, 367, 171], "900 K": [795, 596, 398, 199]}, "c": {"300 K": [728, 529, 332, 141], "600 K": [794, 596, 398, 201], "900 K": [826, 627, 429, 230]}}, "conductivity_over_relaxation_time_1e18_per_ohm_m_s": {"300 K": [0.014, 0.14, 1.4, 13], "600 K": [0.012, 0.12, 1.2, 12], "900 K": [0.011, 0.11, 1.1, 11]}, "conductivity_over_relaxation_time_by_axis_1e18_per_ohm_m_s": {"a": {"300 K": [0.015, 0.15, 1.5, 14], "600 K": [0.012, 0.12, 1.2, 11], "900 K": [0.011, 0.11, 1.1, 9.9]}, "c": {"300 K": [0.012, 0.12, 1.2, 12], "600 K": [0.012, 0.12, 1.2, 12], "900 K": [0.012, 0.12, 1.2, 12]}}, "fermi_level_below_the_valence_band_top_eV": {"300 K": [-0.15, -0.09, -0.03, 0.05], "600 K": [-0.36, -0.24, -0.12, 0.02], "900 K": [-0.58, -0.4, -0.22, -0.02]}, "conductivity_mass_in_electron_masses": {"300 K": [2.0, 2.0, 2.0, 2.1], "600 K": [2.3, 2.3, 2.3, 2.4], "900 K": [2.6, 2.6, 2.6, 2.7]}, "seebeck_mass_in_electron_masses": {"300 K": [5.3, 5.3, 5.2, 4.7], "600 K": [4.4, 4.4, 4.4, 4.1], "900 K": [3.7, 3.7, 3.7, 3.5]}, "highest_power_factor_over_relaxation_time_1e10_W_per_m_K2_s": {"300 K": 22, "600 K": 38, "900 K": 47}, "doping_at_that_power_factor_per_cm3": {"300 K": 6e+20, "600 K": 1e+21, "900 K": 1e+21}, "seebeck_coefficient_at_that_power_factor_microvolt_per_K": {"300 K": 166, "600 K": 181, "900 K": 211}, "gap_of_these_bands_eV": 3.06}, "structure": {"cell": {"a": 7.977, "c": 9.29}, "sites": [["Bi", "9b", 0.1563, 0.8437, 0], ["As", "3a", 0, 0, 0.6456], ["O", "3a", 0, 0, 0.8309], ["O", "9b", 0.2083, 0.7917, 0.7457], ["O", "9b", 0.2177, 0.7823, 0.2473]], "relaxed_in": "r²SCAN", "starting_structure": "a calculated one, made by putting other elements into a structure from the Materials Project or the Crystallography Open Database and relaxing it with the learned potential PET-OMat"}, "ground_state": {"method": "r²SCAN", "program": "dft", "energy_above_hull_meV_per_atom": 57, "magnetic_order": "none"}, "notes_on_the_results": {"notes": ["The bands are r²SCAN's, corrected by a fit to HSE06's own levels at 37 k-points. Near the edges the fit misses a point that is left out of it by about 4 meV, on average.", "The bands have a gap of 3.06 eV, against a gap of 2.39 eV in r²SCAN with spin–orbit coupling.", "Within 0.3 eV of their top, the valence bands have maxima at the zone-boundary point k = (0.5, 0, 0.5) (3 valleys) and at Γ (one valley, 0.07 eV lower). Here k is in the reciprocal axes of the conventional cell. Valleys with a barrier of under 15 meV between them count as one.", "The highest power factor is sought among the dopings of 10¹⁷ to 10²¹ per cm³ that give the coefficient the carriers' own sign, and leave the Fermi level within 0.5 eV of the gap. At 600 and 900 K it is still rising at one of those limits.", "The remaining notes are on the crystal's structure and ground state.", "Without spin–orbit coupling, a wide gap in r²SCAN of an oxide of Bi is typically within about 10% of the measured edge of absorption."]}, "run_times": {"this_property": ["r²SCAN+SOC single point with band energies, 6 runs (11 atoms, 54 k-points): from 12 s (bands at 11 k-points) to 37 s (bands at 91 k-points) on 16 vCPUs, summing to 2.5 min.", "r²SCAN+SOC single point with band energies (11 atoms, 54 k-points, bands at 6 k-points): 28 s on 4 vCPUs (Intel Xeon).", "Gaussian-process model of a hybrid's correction to the bands, 3 runs: 2 s each on 4 vCPUs (AMD EPYC), summing to 6 s.", "HSE06+SOC single point with band energies, 2 runs (11 atoms, 3×3×3 k-mesh, light settings): 2.7 min (bands at 13 k-points) and 5.2 min (bands at 18 k-points) on 16 vCPUs (Intel Xeon).", "BoltzTraP2, band interpolation and Boltzmann transport (11 atoms, 12 bands, 330 irreducible k-points): 5 s on 4 vCPUs (AMD EPYC).", "BoltzTraP2, band interpolation and search for valleys (11 atoms, 12 bands, 330 irreducible k-points): 2 s on 4 vCPUs (AMD EPYC).", "Together these used 2.8 vCPU-hours."]}}